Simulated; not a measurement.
{"material": "amorphous SiO₂/largely crystalline HfO₂ with an oxide layer of 50% Mg and 50% Rb", "family": "dipole layers between amorphous silica and largely crystalline hafnia", "design": {"dopant": "Rb", "codopant": "Mg", "share": 50}, "added_cations_1e14_per_cm2": {"Mg": 3.63, "Rb": 3.63}, "method": "Learned potentials made this structure. NEP89 quenched the two films, and PET-MAD relaxed them, and then, with every mass set to 25 u, melted the middle of the stack at 5000 K, held it at 3200 K for 4.5 ps, cooled it to 1400 K in 9 ps and then to 100 K, and relaxed it. r²SCAN at 500 eV (PAW, Γ point, dipole correction) then relaxed it for up to 12 steps, towards 0.12 eV/Å. Atoms tagged 0 stayed where the potentials put them, and those tagged 2 moved as one body. The undoped stacks' and crystalline oxides' values were calculated beforehand in the DFT code, with the same PAW files. A threshold shift is the vacuum step of a blank, which is the same stack with a layer of HfO₂, less this stack's.", "check_against_measurements": "This method missed its check: for six elements, differences between mean shifts were 0.32 V off, where 0.25 was allowed and predicting no change gives 0.44. That supports a large change's direction, and not its size. The other quantities are unchecked. No measured shift was compared for Rb.", "limits": "There is no silicon channel, gate metal or fixed charge, and the layer was put at the interface by hand. The potentials have no explicit long-range electrostatics. PET-MAD's energies favour large dipoles more than r²SCAN's do, so it probably exaggerates differences between layers. The slab's free faces can set its gap. The melt's height is fixed by an assumed volume for each oxide, which the added thickness mostly repeats.", "note": "This is one small glass. Its step scatters from glass to glass by 0.6 to 1.2 V, depending on the layer, so only the mean of many is a prediction. A state's shares are as the DFT code divides it among the atoms, and another division would give other shares.", "zero_of_the_shifts": "The blank only adds HfO₂ to HfO₂, which should shift nothing, yet its vacuum step lies 0.26 ± 0.05 V from that of the stack with no layer, for an unknown cause. So the zero of these shifts is unsure by about that much, and those from the blank were mostly more negative than the measured ones.", "threshold_shift_of_all_cells_V": {"mean": -1.329, "standard_error": 0.092, "cells": 126, "mean_from_the_stack_with_no_layer": -1.071}, "r2SCAN": {"vacuum_step_hafnia_less_silica_eV": -1.05, "slab_gap_eV": 4.442, "highest_filled_state_shares": {"O": 0.95, "Si": 0.0, "Hf": 0.05, "Mg": 0.0, "Rb": 0.0}, "lowest_empty_state_shares": {"O": 0.54, "Si": 0.03, "Hf": 0.27, "Mg": 0.07, "Rb": 0.09}, "threshold_shift_V": -0.24, "largest_force_left_eV_per_angstrom": 0.095, "dopants": {"Mg": {"effective_coordination_number": 3.68, "oxygen_bond_angstrom": 1.976, "share_of_its_oxygens_on_Si": 0.6, "share_of_its_oxygens_on_Hf": 0.47}, "Rb": {"effective_coordination_number": 4.97, "oxygen_bond_angstrom": 2.923, "share_of_its_oxygens_on_Si": 0.78, "share_of_its_oxygens_on_Hf": 0.33}}, "Si_O_Si_bridges": 43, "oxygens_on_one_Si": 10, "O_O_bonds": 0}, "structure_from_the_learned_potentials": {"cell_angstrom": [10.5, 10.5, 29.0], "elements": "O Si O Si O O O Si Si Si Si O O O O O O O Si O O O O O O O O Si Si O O O Si Si Si Si O O O O O Si O Si Si O O Si O O O Si Si Si O O Si O O O O O O O O O O Si Si O O Si O O O Hf Hf O O O O Hf Hf O O Hf O O O Hf Hf O Hf O O O O O O Hf Hf Hf O Hf Hf O O O O O O O O O Hf Hf Hf O O O O Hf Hf O O O Hf O O Hf O Hf Hf O Hf O O O O Hf O O O O Mg O Rb O O Rb O Mg Rb Rb O Mg Mg O", "tags": "00011100100010000111001100100010110000110000111000011111110011111011111012211122112222122111112111222211121111111112222122222211112121212212222211111111111111", "positions_angstrom": [[5.39, 8.342, 5.887], [2.246, 3.444, 5.971], [2.34, 6.485, 7.955], [3.593, 9.049, 10.88], [9.135, 5.354, 10.851], [6.416, 9.318, 12.76], [1.194, 2.421, 5.253], [0.856, 8.887, 6.469], [7.688, 4.732, 10.131], [4.861, 2.137, 6.585], [2.404, 6.354, 6.326], [0.125, 1.775, 7.578], [9.772, 9.359, 10.282], [1.341, 10.381, 6.032], [5.27, 7.155, 8.202], [6.27, 3.005, 6.597], [5.158, 4.375, 8.446], [3.088, 3.741, 9.945], [1.919, 1.03, 11.079], [5.319, 6.953, 13.338], [3.773, 2.955, 5.678], [7.704, 4.504, 8.481], [8.882, 10.294, 12.612], [3.538, 4.765, 12.415], [3.962, 6.274, 5.957], [1.108, 8.76, 8.067], [2.48, 8.065, 10.19], [6.443, 4.4, 7.45], [5.823, 9.786, 6.501], [7.312, 9.922, 5.912], [7.414, 10.44, 10.467], [1.628, 7.661, 5.731], [6.122, 2.135, 16.405], [6.443, 2.809, 11.721], [0.986, 2.712, 8.558], [5.941, 8.342, 9.058], [6.418, 5.698, 6.458], [5.719, 9.681, 8.129], [3.175, 0.103, 10.639], [10.374, 8.082, 12.505], [4.353, 1.982, 8.136], [0.433, 1.247, 6.075], [5.031, 0.62, 6.027], [8.786, 10.09, 6.464], [10.134, 9.518, 11.872], [5.055, 8.611, 10.361], [3.745, 8.895, 12.479], [1.553, 7.498, 8.968], [9.752, 8.802, 6.201], [9.444, 0.815, 5.613], [1.853, 4.984, 5.636], [2.593, 3.907, 11.506], [0.136, 5.124, 10.227], [5.113, 8.528, 13.412], [0.903, 0.086, 11.952], [2.303, 2.336, 12.019], [7.333, 10.449, 12.095], [5.265, 2.605, 10.587], [0.121, 3.906, 9.206], [8.699, 10.322, 8.08], [7.549, 8.197, 9.262], [6.539, 5.68, 10.63], [6.186, 3.872, 12.863], [0.411, 6.584, 9.616], [1.32, 1.662, 9.738], [2.088, 3.343, 7.57], [1.132, 4.736, 11.449], [8.39, 9.593, 9.48], [4.473, 3.157, 9.28], [7.738, 3.235, 10.801], [6.784, 1.409, 12.491], [5.295, 6.881, 6.601], [8.841, 0.483, 19.95], [7.806, 0.529, 23.743], [7.477, 9.279, 21.929], [5.009, 5.814, 19.62], [7.51, 4.078, 18.224], [0.893, 7.629, 20.015], [10.246, 0.534, 23.692], [4.949, 9.285, 21.733], [5.931, 2.315, 18.077], [1.952, 3.762, 18.237], [1.115, 4.029, 22.218], [2.554, 4.027, 23.745], [4.996, 7.533, 23.691], [8.951, 5.779, 23.318], [8.834, 4.11, 19.831], [7.805, 4.029, 23.747], [2.228, 2.279, 21.93], [9.877, 2.247, 19.654], [4.662, 9.242, 19.542], [3.568, 0.497, 19.965], [10.069, 5.734, 19.601], [6.078, 0.556, 20.038], [2.555, 0.528, 23.744], [3.226, 2.136, 18.098], [5.891, 9.398, 17.995], [0.833, 0.55, 20.168], [7.478, 2.28, 21.931], [3.7, 5.778, 23.319], [3.701, 9.277, 23.318], [6.365, 4.03, 22.219], [9.985, 5.556, 14.392], [1.916, 7.788, 18.137], [9.84, 9.18, 19.614], [2.227, 9.279, 21.93], [3.225, 9.468, 17.91], [6.034, 7.633, 20.114], [6.37, 5.851, 18.129], [1.186, 5.762, 18.308], [0.883, 3.89, 20.039], [6.128, 3.988, 20.039], [8.474, 2.234, 18.163], [9.184, 5.258, 17.558], [4.656, 2.304, 19.622], [1.114, 0.529, 22.219], [8.951, 2.279, 23.32], [10.246, 4.034, 23.688], [10.2, 2.286, 21.734], [8.872, 7.314, 19.619], [7.806, 7.529, 23.744], [1.115, 7.529, 22.216], [8.951, 9.279, 23.319], [2.555, 7.527, 23.742], [10.199, 9.288, 21.732], [10.199, 5.788, 21.733], [7.421, 0.44, 18.436], [3.672, 7.311, 19.152], [8.446, 9.272, 18.118], [0.213, 5.611, 16.207], [2.228, 5.777, 21.93], [2.047, 0.524, 18.602], [6.365, 7.529, 22.218], [0.711, 2.103, 18.099], [6.364, 0.528, 22.218], [1.558, 4.154, 16.28], [7.478, 5.778, 21.932], [10.246, 7.534, 23.689], [0.706, 9.443, 18.121], [3.7, 2.278, 23.32], [4.95, 2.284, 21.736], [4.995, 4.033, 23.691], [4.996, 0.53, 23.69], [4.949, 5.787, 21.734], [5.366, 5.489, 12.134], [4.731, 9.043, 14.86], [2.374, 1.332, 14.714], [6.915, 3.536, 16.201], [4.761, 1.685, 15.727], [2.213, 6.998, 13.645], [7.023, 0.766, 16.367], [5.242, 10.16, 16.239], [8.752, 2.733, 14.284], [4.736, 4.89, 15.175], [1.325, 7.263, 16.288], [9.556, 6.376, 12.735], [7.263, 7.706, 18.49], [3.681, 4.276, 19.273]]}, "structure_after_r2SCAN": {"cell_angstrom": [10.5, 10.5, 29.0], "elements": "O Si O Si O O O Si Si Si Si O O O O O O O Si O O O O O O O O Si Si O O O Si Si Si Si O O O O O Si O Si Si O O Si O O O Si Si Si O O Si O O O O O O O O O O Si Si O O Si O O O Hf Hf O O O O Hf Hf O O Hf O O O Hf Hf O Hf O O O O O O Hf Hf Hf O Hf Hf O O O O O O O O O Hf Hf Hf O O O O Hf Hf O O O Hf O O Hf O Hf Hf O Hf O O O O Hf O O O O Mg O Rb O O Rb O Mg Rb Rb O Mg Mg O", "tags": "00011100100010000111001100100010110000110000111000011111110011111011111012211122112222122111112111222211121111111112222122222211112121212212222211111111111111", "positions_angstrom": [[5.39, 8.342, 5.887], [2.246, 3.444, 5.971], [2.34, 6.485, 7.955], [3.588, 9.027, 10.887], [9.134, 5.344, 10.852], [6.38, 9.323, 12.748], [1.194, 2.421, 5.253], [0.856, 8.887, 6.469], [7.692, 4.728, 10.13], [4.861, 2.137, 6.585], [2.404, 6.354, 6.326], [0.125, 1.775, 7.578], [9.752, 9.364, 10.287], [1.341, 10.381, 6.032], [5.27, 7.155, 8.202], [6.27, 3.005, 6.597], [5.158, 4.375, 8.446], [3.081, 3.734, 9.935], [1.906, 1.019, 11.078], [5.39, 6.926, 13.333], [3.773, 2.955, 5.678], [7.704, 4.504, 8.481], [8.848, 10.301, 12.607], [3.546, 4.734, 12.412], [3.962, 6.274, 5.957], [1.108, 8.76, 8.067], [2.473, 8.055, 10.192], [6.443, 4.4, 7.45], [5.823, 9.786, 6.501], [7.312, 9.922, 5.912], [7.392, 10.445, 10.458], [1.628, 7.661, 5.731], [6.108, 2.035, 16.372], [6.435, 2.807, 11.713], [0.986, 2.712, 8.558], [5.941, 8.342, 9.058], [6.418, 5.698, 6.458], [5.719, 9.681, 8.129], [3.169, 0.085, 10.675], [10.32, 8.088, 12.516], [4.353, 1.982, 8.136], [0.433, 1.247, 6.075], [5.031, 0.62, 6.027], [8.786, 10.09, 6.464], [10.102, 9.525, 11.876], [5.046, 8.613, 10.35], [3.734, 8.807, 12.471], [1.553, 7.498, 8.968], [9.752, 8.802, 6.201], [9.444, 0.815, 5.613], [1.853, 4.984, 5.636], [2.591, 3.893, 11.498], [0.137, 5.123, 10.232], [5.108, 8.486, 13.402], [0.871, 0.092, 11.943], [2.287, 2.328, 12.01], [7.301, 10.449, 12.087], [5.252, 2.615, 10.587], [0.121, 3.906, 9.206], [8.699, 10.322, 8.08], [7.547, 8.2, 9.259], [6.547, 5.679, 10.628], [6.199, 3.871, 12.859], [0.407, 6.582, 9.614], [1.334, 1.645, 9.722], [2.088, 3.343, 7.57], [1.142, 4.726, 11.44], [8.378, 9.601, 9.48], [4.468, 3.159, 9.276], [7.733, 3.23, 10.797], [6.75, 1.406, 12.478], [5.295, 6.881, 6.601], [8.774, 0.351, 19.926], [7.731, 0.397, 23.72], [7.402, 9.147, 21.906], [4.941, 5.682, 19.596], [7.458, 3.965, 18.219], [0.825, 7.486, 19.997], [10.171, 0.402, 23.669], [4.874, 9.153, 21.71], [5.872, 2.182, 18.036], [1.888, 3.634, 18.205], [1.04, 3.897, 22.195], [2.48, 3.896, 23.722], [4.921, 7.402, 23.668], [8.876, 5.647, 23.295], [8.77, 3.993, 19.822], [7.73, 3.897, 23.724], [2.153, 2.147, 21.907], [9.818, 2.118, 19.633], [4.599, 9.113, 19.512], [3.501, 0.366, 19.946], [10.008, 5.609, 19.583], [6.009, 0.436, 20.008], [2.481, 0.396, 23.721], [3.165, 2.002, 18.081], [5.819, 9.295, 17.965], [0.762, 0.427, 20.145], [7.403, 2.148, 21.908], [3.625, 5.646, 23.296], [3.626, 9.145, 23.295], [6.29, 3.898, 22.196], [9.93, 5.524, 14.371], [1.853, 7.654, 18.126], [9.768, 9.046, 19.598], [2.153, 9.147, 21.907], [3.151, 9.326, 17.913], [5.963, 7.509, 20.084], [6.306, 5.72, 18.106], [1.115, 5.631, 18.274], [0.824, 3.761, 20.008], [6.059, 3.851, 20.011], [8.412, 2.118, 18.165], [9.13, 5.136, 17.532], [4.603, 2.17, 19.586], [1.039, 0.397, 22.196], [8.876, 2.148, 23.297], [10.171, 3.902, 23.665], [10.125, 2.154, 21.711], [8.807, 7.178, 19.608], [7.731, 7.397, 23.721], [1.04, 7.397, 22.193], [8.876, 9.147, 23.296], [2.48, 7.396, 23.719], [10.124, 9.156, 21.71], [10.124, 5.656, 21.71], [7.367, 0.317, 18.419], [3.614, 7.164, 19.112], [8.374, 9.134, 18.106], [0.17, 5.507, 16.19], [2.153, 5.646, 21.907], [1.985, 0.39, 18.592], [6.29, 7.397, 22.195], [0.65, 1.974, 18.074], [6.29, 0.396, 22.195], [1.496, 4.032, 16.24], [7.403, 5.646, 21.909], [10.172, 7.402, 23.666], [0.632, 9.299, 18.118], [3.626, 2.146, 23.297], [4.875, 2.153, 21.713], [4.92, 3.901, 23.668], [4.921, 0.399, 23.667], [4.874, 5.656, 21.712], [5.366, 5.473, 12.128], [4.681, 8.979, 14.842], [2.336, 1.378, 14.72], [6.904, 3.432, 16.18], [4.756, 1.606, 15.664], [2.151, 6.944, 13.617], [7.003, 0.661, 16.345], [5.239, 10.081, 16.203], [8.715, 2.761, 14.206], [4.744, 4.874, 15.211], [1.3, 7.145, 16.26], [9.443, 6.402, 12.749], [7.198, 7.566, 18.477], [3.627, 4.158, 19.199]]}, "run_times": ["melt and quench of 2 cells with the learned potential PET-MAD, 64 runs (158 atoms): 4,064 to 5,571 s each on 4 vCPUs (AMD EPYC).", "r²SCAN relaxation, 126 runs (158 atoms): 115 to 1,168 s each on 16 vCPUs (AMD EPYC, Intel Xeon).", "HSE06 single point, 4 runs (158 atoms): 514 to 966 s each on 16 vCPUs (AMD EPYC, Intel Xeon)."]}